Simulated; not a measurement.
{"subject": "A step of wet etching: the Ge–Ge bond of GeH₂(OH)–GeH₃, attacked in water by NH₂O⁻, with 3 further water molecules", "context": "The cluster is a free molecule that stands for one site of germanium, with no lattice to hold it. The etchant is met in alkalis with hydroxylamine. Clusters and etchants are crossed systematically, so this needn't be a workable etch, and one step's rate isn't a film's etch rate.", "cluster_smiles": "[OH][GeH2:1][GeH3:2]", "etchant_smiles": "[O-:3]N", "numbered_atoms": "1 is the centre, 2 leaves it, and 3 or an atom like it attacks. Protons on N, O, S and halogens are free to move, so the names are of the starting forms.", "total_charge": -1, "method": {"search": "A learned potential (OrbMol-v2), with a correction for the solvent that we fitted to DFT, searched at random for the complexes, intermediates and saddles, with protons passing directly or by way of the other molecules. It kept only paths on which the named etchant breaks the named bond, though a water may bind the centre too, and which leave the cluster's other bonds whole. So an attack by another of the molecules, on another bond or on a capping group may be faster. Most of that search ran on a quicker network that we taught to copy the potential, which then refined the lowest. All structures are closed shells, so no path by way of radicals, or of the solid's own electrons and holes, was searched.", "structures_and_vibrations": "B3LYP-D4 in PySCF, in a C-PCM continuum of water with SMD's radii (but at least 2 Å for metals), then converged the lowest candidates, followed each saddle downhill to both its ends by relaxations in short steps, and gave the vibrations, by differences of its forces. Its basis is def2-SVP on H to F, and def2-TZVP on heavier atoms without the main groups' f functions, with diffuse functions on N, chalcogens and halogens. Every structure, vibration and energy here is from DFT or beyond. ", "energies": "Final energies are single points by PySCF, in the def2-TZVPD basis with density fitting, in SMD's continuum of water at 25 °C, with SMD18's radii for Br and I and at least 2 Å for each metal. Elements past Kr have def2's scalar-relativistic core potentials, and there is no other relativity, no spin–orbit coupling and no counterpoise correction. The second continuum is C-PCM, with 1.2 times the van der Waals radii (1.32 Å for H, and at least 2.4 Å for metals) and no surface tensions. The values in a vacuum are on the same structures. There most ions with two or more negative charges don't bind their last electrons, which only the basis holds in. CCSD(T) is a composite estimate of its basis limit in a vacuum, with ωB97M-V's solvation energy added: Hartree–Fock in quadruple zeta, MP2's correlation extrapolated from triple and quadruple zeta (both by PySCF), and Psi4's DLPNO-CCSD(T) less its local MP2 in triple zeta, with its normal cut-offs, but for a tight one on pairs and looser ones on triples. The bases are jun-cc-pV(n+d)Z for H, B to F and Al to Cl, cc-pwCVnZ for the d block, and aug-cc-pwCVnZ less its highest diffuse shell for the heavier p block, with core potentials from Cu on. The d block's outer cores and the heavier p block's d shells are correlated, and other cores are frozen. On 14 small reactions of ours, the local approximation was 0.014 eV (0.6% of their mean size) from canonical CCSD(T) on average, and at most 0.04 eV (3%), and bound every complex a little too weakly.", "charges_and_bond_orders": "Charges, Wiberg's bond orders (both in intrinsic atomic orbitals) and frontier levels are ωB97M-V's in SMD. Atoms are numbered by their lines in that point's own structure, and angles are in degrees.", "free_energies": "A free energy adds to each method's energy the zero-point and thermal terms of a rigid rotor and harmonic oscillator, with Grimme's free-rotor entropy for soft modes, at 1 mol/L. Each state is the lowest arrangement that was found for it, with no symmetry number or entropy of conformers, so values are for one bond. Changes of conformer and of hydrogen bonds, the moves of protons away from an intermediate's centre or within the reactants' and products' complexes, and a metal's uptake of water are all taken to be fast.", "barriers_and_rates": "The barrier is the largest rise in free energy along the path, from the separate reactants, their complex, or any intermediate that is reached before that rise's top. B3LYP-D4, with estimated thermal terms, judges which minima off the path are so reached. But where such a minimum seemed deep enough to raise the barrier, and its way in lay within about 30 kJ/mol of that top, ωB97M-V at 25 °C settles it for all methods. Every method's barrier is along the path that is lowest by ωB97M-V, which needn't be its own lowest. Rates are Eyring's, with no tunnelling or recrossing. The continuum is that of pure water at 25 °C at every temperature, which is a rough stand-in for a hot or concentrated bath, and its own entropy is counted in the energy. Bringing molecules together costs a gas's entropy here, so a barrier from the separate reactants probably grows too fast with temperature, by roughly 15 kJ/mol in 100 K, and these rates give no reliable activation energy."}, "known_errors": "These calculations missed their check against measurements, in every method. On 31 measured rates of molecules in water, ωB97M-V's barriers are 13 kJ/mol (17%) off on average, which is over a hundredfold in rate. It orders 49 of 53 clearly different pairs of molecules' rates rightly, but its differences are about as far off as the measured ones are large. Against 19 etch rates of Si, Ge and their compounds, each taken as one site's barrier, it's 27 kJ/mol (30%) off, and orders only 16 of 21 clear pairs rightly, so it doesn't predict selectivities. Its 22 activation energies are 30 kJ/mol (51%) too low on average. No molecule tested an oxidation, fluoride's attack on Si, or any bond of Si or Ge but Si–O, and nothing tested HfO₂, ZrO₂, a low-k film or any III–V compound but AlN. For bonds of Ge, ωB97M-V rightly makes SiGe slower than Si in TMAH, but with a barrier 40 kJ/mol (46%) too high. That of Ge in H₂O₂ is 57 (83%) too high, which wrongly makes it slower than Si there, though it really etches far faster. In our own tests, three new searches in place of the one, with an earlier and less thorough way of following them up, moved 102 barriers by 4 kJ/mol (6%) on average, 13 of them by over 10, and by at most 26. Converging and vibrating the structures again in a triple-zeta basis on every atom moved 21 smaller cases' barriers by 1.2 kJ/mol (1.4%) on average, and by at most 4. The forces leave out the grid's response. Adding it, on a finer grid, moved 34 structures' free energies by 0.3 kJ/mol on average (0.4% of a typical barrier), and by at most 3.", "separate_reactants": {"about": "The zero of every level is the cluster alone at 1 mol/L, and the etchant together with its waters at 1 mol/L, each in the continuum. The etchant's waters are arranged as in a further search, for forms with fewer hydrogen bonds, whose softer vibrations lower the free energy. ", "cluster": {"centre": "Ge2", "centre's_charge": 0.71, "centre's_neighbours": [{"atoms": "Ge2–Ge3", "group": "GeH₃, which leaves", "length_ang": 2.438, "bond_order": 0.96, "charge": 0.25}, {"atoms": "Ge2–O1", "group": "OH", "length_ang": 1.837, "bond_order": 0.73, "charge": -0.9, "hydrogen_bonds_accepted": 0, "angle_from_the_leaving_atom": 110}, {"atoms": "Ge2–H5", "group": "H", "length_ang": 1.545, "bond_order": 0.93, "charge": -0.11, "angle_from_the_leaving_atom": 113}, {"atoms": "Ge2–H6", "group": "H", "length_ang": 1.539, "bond_order": 0.95, "charge": -0.1, "angle_from_the_leaving_atom": 114}], "highest_filled_eV": -9.608, "lowest_empty_eV": 1.107}, "etchant_with_its_waters": {"molecules": "H₂NO⁻ + 3 H₂O", "highest_filled_eV": -8.154, "imaginary_modes_counted_as_real_per_cm": ["20i"]}}, "mechanism": "associative: the centre takes a new group, and the bond breaks afterwards", "lowest_path_found": [{"point": "the reactants' complex", "molecules": "Ge₂H₅O⁻ + H₃NO + 3 H₂O", "free_energy_at_25_C_kJ_per_mol": {"ωB97M-V": 15.8, "PBE0-D3(BJ)": 10.1, "r²SCAN-D4": 8.9, "LC-ωPBE-D3(BJ)": 15.6, "ωB97M-V in C-PCM": 6.7}, "energy_without_thermal_terms_by_ωB97M-V_kJ_per_mol": -51.4, "centre": "Ge2", "centre's_charge": 0.68, "centre's_neighbours": [{"atoms": "Ge2–Ge3", "group": "GeH₃, which leaves", "length_ang": 2.444, "bond_order": 0.95, "charge": 0.21}, {"atoms": "Ge2–O1", "group": "O", "length_ang": 1.781, "bond_order": 0.87, "charge": -0.96, "hydrogen_bonds_accepted": 3, "angle_from_the_leaving_atom": 111}, {"atoms": "Ge2–H10", "group": "H", "length_ang": 1.554, "bond_order": 0.91, "charge": -0.13, "angle_from_the_leaving_atom": 110}, {"atoms": "Ge2–H11", "group": "H", "length_ang": 1.553, "bond_order": 0.92, "charge": -0.13, "angle_from_the_leaving_atom": 110}]}, {"point": "held point 1", "what": "No lower saddle was found for this part, in which Ge2–O4 forms. In its place this is the structure relaxed with Ge2–O4 held apart, from which DFT falls to the bonded side when it's let go.", "force_left_on_that_bond_eV_per_ang": 0.05, "free_energy_at_25_C_kJ_per_mol": {"ωB97M-V": 35.6, "PBE0-D3(BJ)": 35.0, "r²SCAN-D4": 33.6, "LC-ωPBE-D3(BJ)": 35.8, "ωB97M-V in C-PCM": 45.4}, "energy_without_thermal_terms_by_ωB97M-V_kJ_per_mol": -29.3, "centre": "Ge2", "centre's_charge": 0.69, "centre's_neighbours": [{"atoms": "Ge2–Ge3", "group": "GeH₃, which leaves", "length_ang": 2.438, "bond_order": 0.96, "charge": 0.24}, {"atoms": "Ge2–O1", "group": "OH", "length_ang": 1.841, "bond_order": 0.73, "charge": -0.9, "hydrogen_bonds_accepted": 0, "angle_from_the_leaving_atom": 108}, {"atoms": "Ge2–O4", "group": "O(N)", "length_ang": 3.458, "bond_order": 0, "charge": -0.7, "hydrogen_bonds_accepted": 2, "angle_from_the_leaving_atom": 82}, {"atoms": "Ge2–H10", "group": "H", "length_ang": 1.537, "bond_order": 0.95, "charge": -0.09, "angle_from_the_leaving_atom": 115}, {"atoms": "Ge2–H11", "group": "H", "length_ang": 1.544, "bond_order": 0.92, "charge": -0.11, "angle_from_the_leaving_atom": 114}]}, {"point": "intermediate 1", "what": "an adduct", "molecules": "Ge₂H₈NO₂⁻ + 3 H₂O", "free_energy_at_25_C_kJ_per_mol": {"ωB97M-V": 14.6, "PBE0-D3(BJ)": 16.7, "r²SCAN-D4": 13.0, "LC-ωPBE-D3(BJ)": 20.4, "ωB97M-V in C-PCM": 14.2}, "energy_without_thermal_terms_by_ωB97M-V_kJ_per_mol": -52.5, "centre": "Ge2", "centre's_charge": 0.7, "centre's_neighbours": [{"atoms": "Ge2–Ge3", "group": "GeH₃, which leaves", "length_ang": 2.44, "bond_order": 0.95, "charge": 0.21}, {"atoms": "Ge2–O1", "group": "OH", "length_ang": 1.952, "bond_order": 0.54, "charge": -0.98, "hydrogen_bonds_accepted": 0, "angle_from_the_leaving_atom": 97}, {"atoms": "Ge2–O4", "group": "O(N)", "length_ang": 2.162, "bond_order": 0.33, "charge": -0.59, "hydrogen_bonds_accepted": 2, "angle_from_the_leaving_atom": 89}, {"atoms": "Ge2–H10", "group": "H", "length_ang": 1.549, "bond_order": 0.91, "charge": -0.14, "angle_from_the_leaving_atom": 118}, {"atoms": "Ge2–H11", "group": "H", "length_ang": 1.541, "bond_order": 0.92, "charge": -0.12, "angle_from_the_leaving_atom": 120}]}, {"point": "saddle 1", "what": "Between the two ends of its descents, Ge2–Ge3 breaks.", "unstable_mode_per_cm": "39i", "that_mode_mostly_changes": ["Ge2–Ge3"], "free_energy_at_25_C_kJ_per_mol": {"ωB97M-V": 67.9, "PBE0-D3(BJ)": 72.4, "r²SCAN-D4": 71.3, "LC-ωPBE-D3(BJ)": 88.5, "ωB97M-V in C-PCM": 56.4}, "energy_without_thermal_terms_by_ωB97M-V_kJ_per_mol": 0.1, "centre": "Ge2", "centre's_charge": 1.12, "centre's_neighbours": [{"atoms": "Ge2–Ge3", "group": "GeH₃, which leaves", "length_ang": 3.406, "bond_order": 0.15, "charge": -0.38}, {"atoms": "Ge2–O1", "group": "OH", "length_ang": 1.824, "bond_order": 0.7, "charge": -0.86, "hydrogen_bonds_accepted": 1, "angle_from_the_leaving_atom": 76}, {"atoms": "Ge2–O4", "group": "O(N)", "length_ang": 1.84, "bond_order": 0.68, "charge": -0.63, "hydrogen_bonds_accepted": 0, "angle_from_the_leaving_atom": 176}, {"atoms": "Ge2–H10", "group": "H", "length_ang": 1.526, "bond_order": 0.92, "charge": -0.09, "angle_from_the_leaving_atom": 80}, {"atoms": "Ge2–H11", "group": "H", "length_ang": 1.529, "bond_order": 0.9, "charge": -0.11, "angle_from_the_leaving_atom": 76}]}, {"point": "intermediate 2", "what": "an intermediate with the bond broken and a new group on the centre", "molecules": "GeH₅NO₂ + GeH₃⁻ + 3 H₂O", "free_energy_at_25_C_kJ_per_mol": {"ωB97M-V": 52.4, "PBE0-D3(BJ)": 56.5, "r²SCAN-D4": 51.9, "LC-ωPBE-D3(BJ)": 71.4, "ωB97M-V in C-PCM": 45.5}, "energy_without_thermal_terms_by_ωB97M-V_kJ_per_mol": -11.8, "centre": "Ge2", "centre's_charge": 1.17, "centre's_neighbours": [{"atoms": "Ge2–Ge3", "group": "GeH₃, which leaves", "length_ang": 4.516, "bond_order": 0, "charge": -0.4}, {"atoms": "Ge2–O1", "group": "OH", "length_ang": 1.801, "bond_order": 0.77, "charge": -0.86, "hydrogen_bonds_accepted": 1, "angle_from_the_leaving_atom": 41}, {"atoms": "Ge2–O4", "group": "O(N)", "length_ang": 1.829, "bond_order": 0.7, "charge": -0.63, "hydrogen_bonds_accepted": 0, "angle_from_the_leaving_atom": 120}, {"atoms": "Ge2–H10", "group": "H", "length_ang": 1.527, "bond_order": 0.93, "charge": -0.09, "angle_from_the_leaving_atom": 132}, {"atoms": "Ge2–H11", "group": "H", "length_ang": 1.53, "bond_order": 0.91, "charge": -0.11, "angle_from_the_leaving_atom": 68}], "imaginary_modes_counted_as_real_per_cm": ["5i"]}, {"point": "saddle 2", "what": "Between the two ends of its descents, H9 moves from O1 to Ge3.", "unstable_mode_per_cm": "1349i", "that_mode_mostly_changes": ["O1–H9", "Ge3–H9"], "free_energy_at_25_C_kJ_per_mol": {"ωB97M-V": 83.8, "PBE0-D3(BJ)": 82.7, "r²SCAN-D4": 69.0, "LC-ωPBE-D3(BJ)": 94.9, "ωB97M-V in C-PCM": 70.5}, "energy_without_thermal_terms_by_ωB97M-V_kJ_per_mol": 28.6, "centre": "Ge2", "centre's_charge": 1.13, "centre's_neighbours": [{"atoms": "Ge2–Ge3", "group": "GeH₄, which leaves", "length_ang": 4.181, "bond_order": 0, "charge": -0.07}, {"atoms": "Ge2–O1", "group": "O", "length_ang": 1.771, "bond_order": 0.86, "charge": -0.91, "hydrogen_bonds_accepted": 3, "angle_from_the_leaving_atom": 42}, {"atoms": "Ge2–O4", "group": "O(N)", "length_ang": 1.843, "bond_order": 0.67, "charge": -0.64, "hydrogen_bonds_accepted": 0, "angle_from_the_leaving_atom": 114}, {"atoms": "Ge2–H10", "group": "H", "length_ang": 1.537, "bond_order": 0.9, "charge": -0.12, "angle_from_the_leaving_atom": 137}, {"atoms": "Ge2–H11", "group": "H", "length_ang": 1.535, "bond_order": 0.91, "charge": -0.11, "angle_from_the_leaving_atom": 70}], "other_changing_bonds": [{"atoms": "O1–H9", "length_ang": 1.301, "bond_order": 0.34}, {"atoms": "Ge3–H9", "length_ang": 1.793, "bond_order": 0.61}], "other_imaginary_modes_counted_as_real_per_cm": ["25i"]}, {"point": "the products' complex", "molecules": "GeH₄NO₂⁻ + GeH₄ + 3 H₂O", "free_energy_at_25_C_kJ_per_mol": {"ωB97M-V": 13.5, "PBE0-D3(BJ)": 23.7, "r²SCAN-D4": 12.8, "LC-ωPBE-D3(BJ)": 17.5, "ωB97M-V in C-PCM": 16.5}, "energy_without_thermal_terms_by_ωB97M-V_kJ_per_mol": -45.1, "centre": "Ge2", "centre's_charge": 1.12, "centre's_neighbours": [{"atoms": "Ge2–Ge3", "group": "GeH₄, which leaves", "length_ang": 4.801, "bond_order": 0, "charge": 0.38}, {"atoms": "Ge2–O1", "group": "O", "length_ang": 1.742, "bond_order": 0.98, "charge": -1.02, "hydrogen_bonds_accepted": 2}, {"atoms": "Ge2–O4", "group": "O(N)", "length_ang": 1.858, "bond_order": 0.64, "charge": -0.65, "hydrogen_bonds_accepted": 0}, {"atoms": "Ge2–H10", "group": "H", "length_ang": 1.543, "bond_order": 0.89, "charge": -0.14}, {"atoms": "Ge2–H11", "group": "H", "length_ang": 1.543, "bond_order": 0.89, "charge": -0.14}]}], "barrier": {"at_25_C_kJ_per_mol": {"ωB97M-V": 83.8, "PBE0-D3(BJ)": 82.7, "r²SCAN-D4": 71.3, "LC-ωPBE-D3(BJ)": 94.9, "ωB97M-V in C-PCM": 70.5}, "range_over_the_methods_kJ_per_mol": 24.4, "that_range_as_percent_of_ωB97M-V's_barrier": 29, "by_ωB97M-V_it_runs": "from the separate reactants to saddle 2", "its_parts_by_ωB97M-V_kJ_per_mol": {"energy_in_a_vacuum": -44.7, "the_continuum": 73.3, "zero_point_energy": -0.6, "thermal_enthalpy": -2.6, "minus_T_times_entropy": 58.3}, "the_same_rise_by_the_structures'_B3LYP-D4_kJ_per_mol": 87.8}, "rates": [{"celsius": 25, "barrier_by_ωB97M-V_kJ_per_mol": 83.8, "log10_of_the_rate_per_second_with_1_mol_per_L_of_etchant": {"ωB97M-V": -1.9, "PBE0-D3(BJ)": -1.7, "r²SCAN-D4": 0.3, "LC-ωPBE-D3(BJ)": -3.8, "ωB97M-V in C-PCM": 0.4}, "log10_of_the_dilute_rate_constant_from_the_separate_reactants_by_ωB97M-V_L_per_mol_s": -1.9}, {"celsius": 80, "barrier_by_ωB97M-V_kJ_per_mol": 94.5, "log10_of_the_rate_per_second_with_1_mol_per_L_of_etchant": {"ωB97M-V": -1.1, "PBE0-D3(BJ)": -1.0, "r²SCAN-D4": 0.7, "LC-ωPBE-D3(BJ)": -2.8, "ωB97M-V in C-PCM": 0.8}}], "net_reaction": {"about": "That bond's reaction with the neutral reagent, between separate molecules in the continuum with no explicit water, each at 1 mol/L but for water, which is pure. Against eight measured equilibria, ωB97M-V's net reactions are 28 kJ/mol (109%) too favourable for the four in which HF replaces a borate's OH, and 6 (47%) off on average for the rest.", "smiles": "NO + [OH][GeH2][GeH3] >> N[O][GeH2][OH] + [GeH4]", "free_energy_at_25_C_kJ_per_mol": {"ωB97M-V": -10.2, "PBE0-D3(BJ)": 2.5, "r²SCAN-D4": -10.0, "LC-ωPBE-D3(BJ)": -5.7, "CCSD(T)": -7.2, "ωB97M-V in C-PCM": -10.7}, "energy_without_thermal_terms_by_ωB97M-V_kJ_per_mol": -5.3}, "other_saddles_or_held_points": {"about": "These are the structures' own B3LYP-D4 energies, with no thermal terms, above the reactants' complex. None is on the paths above.", "list": [{"between": ["the reactants' complex", "an adduct"], "is_a_saddle": false, "energy_kJ_per_mol": 38.3, "changing_bonds_ang": ["Ge–N 3.50"]}, {"between": ["the reactants' complex", "intermediate 2"], "is_a_saddle": true, "energy_kJ_per_mol": 82.8, "changing_bonds_ang": ["Ge–Ge 3.12"]}, {"between": ["the products' complex", "an intermediate with the bond broken and a new group on the centre"], "is_a_saddle": true, "energy_kJ_per_mol": 108.5, "changing_bonds_ang": ["Ge–H 1.84", "N–H 1.37"]}, {"between": ["intermediate 2", "an intermediate with the bond broken and a new group on the centre"], "is_a_saddle": true, "energy_kJ_per_mol": 112.9, "changing_bonds_ang": ["O–H 1.14", "N–H 1.08", "O–H 1.30"]}]}, "starts_in_the_search": 8660, "series": ["Ge–GeH₃, with H or OH on the centre, in which what changes is the number of OH groups on the centre", "MH₂(OH)–M′H₃, in which what changes is the elements M and M′", "GeH₂(OH)–GeH₃ with each etchant"], "structures_ang": {"the separate cluster": ["O 1.021 1.671 0.957", "Ge -0.526 0.808 0.470", "Ge 0.019 -1.160 -0.861", "H 1.632 1.067 1.407", "H -1.287 0.465 1.771", "H -1.271 1.908 -0.305", "H 0.928 -2.103 -0.048", "H -1.270 -1.915 -1.242", "H 0.755 -0.741 -2.148"], "the reactants' complex": ["O 0.769 0.052 -0.692", "Ge 1.077 1.199 0.635", "Ge -0.970 2.383 1.252", "O -1.738 -0.260 -1.152", "N -2.274 -1.018 -0.067", "O 1.744 -2.303 -0.249", "O 1.646 0.777 -3.049", "O -0.452 -2.467 1.520", "H -0.739 -0.160 -0.949", "H 2.158 2.221 0.184", "H 1.641 0.425 1.858", "H -1.583 3.108 0.033", "H -2.042 1.424 1.815", "H -0.690 3.451 2.335", "H -2.927 -1.683 -0.492", "H -2.852 -0.372 0.482", "H 1.406 -1.358 -0.436", "H 2.610 -2.184 0.167", "H 1.327 0.507 -2.126", "H 2.608 0.685 -3.015", "H -1.085 -1.935 0.967", "H 0.366 -2.491 0.978"], "held point 1": ["O 2.247 1.557 -2.359", "Ge 1.102 0.850 -1.102", "Ge -0.727 2.429 -0.781", "O -0.595 -0.883 1.362", "N 0.428 -1.880 1.405", "O 0.201 1.201 2.639", "O -2.138 -1.249 -0.657", "O -0.438 -3.575 -0.555", "H 2.566 2.432 -2.090", "H 0.703 -0.479 -1.764", "H 1.947 0.597 0.165", "H -1.861 1.833 0.070", "H -1.294 2.829 -2.159", "H -0.195 3.699 -0.088", "H 1.327 -1.412 1.231", "H 0.490 -2.220 2.371", "H 0.854 1.617 2.059", "H -0.119 0.377 2.116", "H -1.834 -0.643 -1.348", "H -1.505 -1.081 0.139", "H -1.138 -2.958 -0.848", "H -0.021 -3.044 0.195"], "intermediate 1": ["O 1.652 2.477 -2.273", "Ge 0.788 1.104 -1.188", "Ge 2.158 1.406 0.809", "O -0.397 -0.349 -0.111", "N 0.182 -1.637 0.051", "O -1.194 0.533 2.271", "O -2.955 -0.632 -0.731", "O -2.104 -3.018 0.744", "H 2.597 2.286 -2.369", "H 1.118 -0.081 -2.130", "H -0.567 1.828 -1.303", "H 2.262 0.127 1.670", "H 1.556 2.509 1.712", "H 3.599 1.846 0.455", "H 0.579 -1.908 -0.858", "H 0.989 -1.537 0.678", "H -0.515 1.156 2.569", "H -0.868 0.209 1.381", "H -3.016 -0.808 -1.681", "H -1.974 -0.507 -0.552", "H -2.690 -2.375 0.303", "H -1.201 -2.628 0.552"], "saddle 1": ["O 1.150 -0.704 1.049", "Ge -0.529 -1.387 0.854", "Ge -1.029 1.485 2.615", "O -0.127 -2.928 -0.069", "N 0.277 -2.722 -1.430", "O 1.765 0.849 -1.200", "O 0.692 3.256 -0.342", "O -0.111 -0.361 -2.854", "H 1.036 0.051 1.663", "H -1.094 -1.974 2.145", "H -1.400 -0.534 -0.068", "H -0.908 2.201 4.041", "H -1.100 2.867 1.796", "H -2.619 1.317 2.682", "H -0.162 -3.488 -1.950", "H 1.285 -2.916 -1.455", "H 1.629 0.275 -0.412", "H 1.116 0.495 -1.853", "H 1.065 2.391 -0.641", "H 0.104 3.028 0.400", "H -0.988 0.002 -2.653", "H -0.053 -1.203 -2.317"], "intermediate 2": ["O -0.356 -1.572 0.864", "Ge 0.336 -0.909 2.389", "Ge -2.878 0.120 -0.613", "O 2.086 -0.516 2.031", "N 2.254 0.578 1.117", "O 1.361 -1.711 -1.370", "O 0.705 0.736 -2.642", "O 0.117 1.833 -0.191", "H -1.057 -0.974 0.477", "H 0.469 -2.043 3.403", "H -0.402 0.374 2.775", "H -4.120 -0.880 -0.517", "H -2.857 0.169 -2.211", "H -3.752 1.446 -0.444", "H 2.800 0.194 0.339", "H 2.873 1.237 1.600", "H 1.144 -0.880 -1.848", "H 0.790 -1.683 -0.571", "H 0.481 1.202 -1.796", "H -0.150 0.612 -3.083", "H 0.835 1.387 0.338", "H -0.680 1.279 -0.044"], "saddle 2": ["O -0.321 -0.640 -0.170", "Ge -1.184 0.670 -0.991", "Ge -2.096 -2.801 1.154", "O -1.126 2.191 0.047", "N 0.174 2.801 0.083", "O 1.999 -1.114 -1.403", "O 2.640 1.495 -0.515", "O 1.402 0.054 1.839", "H -1.082 -1.539 0.383", "H -0.486 1.022 -2.314", "H -2.695 0.405 -1.053", "H -3.456 -3.159 0.451", "H -2.594 -2.541 2.623", "H -1.473 -4.237 1.314", "H 0.350 2.986 1.076", "H 0.055 3.722 -0.351", "H 1.815 -1.207 -2.349", "H 1.101 -1.011 -0.973", "H 1.749 1.915 -0.411", "H 2.460 0.615 -0.914", "H 2.038 0.574 1.317", "H 0.729 -0.200 1.157"], "the products' complex": ["O 1.018 0.643 1.130", "Ge -0.027 2.037 1.088", "Ge -0.582 -2.525 -0.298", "O -1.725 1.564 0.504", "N -1.773 1.215 -0.888", "O 0.495 1.303 -2.609", "O 2.366 0.002 -0.972", "O 0.795 -1.031 3.119", "H -0.176 -1.796 -1.589", "H 0.460 3.113 0.094", "H -0.390 2.570 2.490", "H -1.259 -3.861 -0.660", "H -1.567 -1.656 0.500", "H 0.668 -2.807 0.553", "H -2.538 1.774 -1.279", "H -2.098 0.244 -0.915", "H 1.196 0.840 -2.097", "H -0.282 1.306 -1.994", "H 1.834 0.248 -0.132", "H 2.203 -0.944 -1.099", "H 0.517 -1.862 2.707", "H 0.865 -0.379 2.346"]}, "run_times": ["search by a learned potential (OrbMol-v2) plus a model of solvation, 2 runs (13 to 22 atoms): 217 to 967 s each on 16 vCPUs (AMD EPYC).", "convergence of saddles, with the descents to their ends, by B3LYP-D4 in C-PCM water, in PySCF, 11 runs (22 atoms): 65 to 1,724 s each on 8 vCPUs (AMD EPYC, Intel Xeon).", "relaxation of the lowest candidates by B3LYP-D4 in C-PCM water, in PySCF, 4 runs (22 atoms): 355 to 417 s each on 8 vCPUs (AMD EPYC).", "vibrations by B3LYP-D4 in C-PCM water, in PySCF, 7 runs (22 atoms): 350 to 622 s each on 16 vCPUs (AMD EPYC, Intel Xeon).", "def2-TZVPD single points in PySCF, in four functionals in SMD water, and in ωB97M-V also in C-PCM and a vacuum, 15 runs (5 to 22 atoms): 25 to 915 s each on 4 vCPUs (AMD EPYC, Intel Xeon).", "search by a learned potential (OrbMol-v2) plus a model of solvation, 4 runs (5 to 9 atoms): 15 to 72 s each on 4 vCPUs (AMD EPYC, Intel Xeon).", "relaxation of the lowest candidates by B3LYP-D4 in C-PCM water, in PySCF, 5 runs (5 to 13 atoms): 22 to 147 s each on 4 vCPUs (AMD EPYC, Intel Xeon).", "vibrations by B3LYP-D4 in C-PCM water, in PySCF, 5 runs (5 to 13 atoms): 15 to 181 s each on 4 vCPUs (AMD EPYC)."]}